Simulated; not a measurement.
{"material": "amorphous SiO₂/largely crystalline HfO₂ with an oxide layer of 50% Sc and 50% V", "family": "dipole layers between amorphous silica and largely crystalline hafnia", "design": {"dopant": "Sc", "codopant": "V", "share": 50}, "added_cations_1e14_per_cm2": {"Sc": 3.63, "V": 3.63}, "method": "Learned potentials made this structure. NEP89 quenched the two films, and PET-MAD relaxed them, and then, with every mass set to 25 u, melted the middle of the stack at 5000 K, held it at 3200 K for 4.5 ps, cooled it to 1400 K in 9 ps and then to 100 K, and relaxed it. r²SCAN at 500 eV (PAW, Γ point, dipole correction) then relaxed it for up to 12 steps, towards 0.12 eV/Å. Atoms tagged 0 stayed where the potentials put them, and those tagged 2 moved as one body. The undoped stacks' and crystalline oxides' values were calculated beforehand in the DFT code, with the same PAW files. A threshold shift is the vacuum step of a blank, which is the same stack with a layer of HfO₂, less this stack's.", "check_against_measurements": "This method missed its check: for six elements, differences between mean shifts were 0.32 V off, where 0.25 was allowed and predicting no change gives 0.44. That supports a large change's direction, and not its size. The other quantities are unchecked. Measured with Sc alone, in other stacks: −0.05 V for a whole film of its oxide, with fixed charge taken out (Adachi et al., ECS Transactions 11(4), 157, 2007). No measured shift was compared for V.", "limits": "There is no silicon channel, gate metal or fixed charge, and the layer was put at the interface by hand. The potentials have no explicit long-range electrostatics. PET-MAD's energies favour large dipoles more than r²SCAN's do, so it probably exaggerates differences between layers. The slab's free faces can set its gap. The melt's height is fixed by an assumed volume for each oxide, which the added thickness mostly repeats.", "note": "This is one small glass. Its step scatters from glass to glass by 0.6 to 1.2 V, depending on the layer, so only the mean of many is a prediction. A state's shares are as the DFT code divides it among the atoms, and another division would give other shares.", "zero_of_the_shifts": "The blank only adds HfO₂ to HfO₂, which should shift nothing, yet its vacuum step lies 0.26 ± 0.05 V from that of the stack with no layer, for an unknown cause. So the zero of these shifts is unsure by about that much, and those from the blank were mostly more negative than the measured ones. This layer's mean shift is negative from the blank and positive from the stack with no layer, so the calculation doesn't show which way it moves a threshold.", "threshold_shift_of_all_cells_V": {"mean": -0.174, "standard_error": 0.071, "cells": 126, "mean_from_the_stack_with_no_layer": 0.092}, "r2SCAN": {"vacuum_step_hafnia_less_silica_eV": -0.883, "slab_gap_eV": 2.181, "highest_filled_state_shares": {"Si": 0.0, "O": 0.95, "Hf": 0.04, "V": 0.01, "Sc": 0.0}, "lowest_empty_state_shares": {"Si": 0.01, "O": 0.24, "Hf": 0.0, "V": 0.72, "Sc": 0.02}, "threshold_shift_V": -0.597, "largest_force_left_eV_per_angstrom": 0.328, "dopants": {"Sc": {"effective_coordination_number": 4.8, "oxygen_bond_angstrom": 2.054, "share_of_its_oxygens_on_Si": 0.33, "share_of_its_oxygens_on_Hf": 0.61}, "V": {"effective_coordination_number": 3.71, "oxygen_bond_angstrom": 1.704, "share_of_its_oxygens_on_Si": 0.33, "share_of_its_oxygens_on_Hf": 0.33}}, "Si_O_Si_bridges": 40, "oxygens_on_one_Si": 16, "O_O_bonds": 0}, "structure_from_the_learned_potentials": {"cell_angstrom": [10.5, 10.5, 29.0], "elements": "Si O Si O O O O O O Si O O Si O O O Si O O O Si O O O Si O O O O O Si O Si Si Si Si Si Si O O O O O Si Si O O O Si O O Si O Si Si O O Si O Si O O O O Si O O O O O Si O O Hf O O O O O O O O Hf Hf O Hf O O Hf O O O O O O O O O Hf Hf Hf Hf Hf Hf Hf O Hf O O O O O Hf Hf Hf Hf O O O Hf O O O Hf O O O Hf O O O O O Hf Hf O O O O Hf O Hf O O O O V Sc O O O O O O V O O Sc O O O Sc V O Sc V O O", "tags": "001010011000010001111111000001010000111000110110110101100110010001101110211221221112112121212112221212111221111211212211222211222212122112121221111111111111111111111111", "positions_angstrom": [[4.132, 8.754, 5.724], [2.688, 8.373, 5.022], [0.534, 9.875, 12.29], [7.721, 10.191, 6.086], [0.992, 0.599, 15.88], [3.812, 10.216, 6.332], [1.936, 1.716, 5.843], [3.899, 3.289, 9.828], [5.461, 7.503, 10.568], [5.612, 3.394, 6.436], [0.353, 2.418, 7.932], [10.269, 0.332, 6.439], [8.254, 7.881, 8.26], [9.486, 2.743, 10.13], [8.756, 3.938, 7.695], [3.432, 5.638, 8.142], [9.342, 2.672, 8.526], [1.561, 2.289, 10.219], [3.012, 6.778, 11.707], [6.138, 2.587, 10.744], [3.984, 7.887, 10.987], [6.147, 5.069, 9.991], [8.657, 4.281, 12.676], [1.365, 6.348, 9.77], [0.407, 1.832, 6.394], [3.043, 1.366, 8.112], [9.001, 9.326, 8.242], [4.945, 4.82, 6.013], [0.233, 7.231, 5.344], [0.816, 8.341, 11.623], [9.237, 6.753, 5.782], [3.276, 8.091, 9.539], [8.638, 3.799, 6.068], [2.546, 6.866, 8.767], [3.883, 5.871, 6.588], [1.753, 7.31, 5.87], [1.416, 6.814, 11.322], [7.027, 5.145, 19.126], [4.102, 9.156, 11.955], [9.83, 2.774, 5.567], [2.514, 5.866, 5.692], [5.71, 3.415, 8.04], [0.422, 5.895, 12.223], [6.89, 1.846, 15.152], [7.04, 8.724, 5.866], [6.944, 1.836, 13.496], [10.108, 9.453, 13.532], [8.46, 1.379, 8.048], [5.488, 3.63, 9.632], [10.379, 0.529, 11.334], [4.424, 7.41, 6.612], [6.675, 6.473, 10.619], [5.634, 8.903, 5.062], [6.673, 6.88, 13.738], [0.199, 2.116, 11.05], [9.16, 6.843, 7.405], [8.917, 5.226, 5.355], [3.001, 1.942, 9.618], [7.867, 7.171, 9.705], [3.354, 1.25, 6.544], [6.888, 8.104, 7.388], [4.567, 5.06, 15.733], [7.098, 3.296, 5.771], [4.581, 2.198, 6.032], [8.854, 0.055, 7.198], [1.999, 0.015, 12.646], [5.062, 3.702, 13.096], [1.863, 7.658, 7.489], [6.924, 6.304, 12.224], [9.224, 7.433, 18.435], [3.475, 0.134, 11.988], [8.114, 7.74, 5.12], [9.25, 1.56, 23.923], [4.067, 3.231, 16.021], [6.108, 3.818, 19.277], [6.441, 1.558, 23.974], [9.251, 5.063, 23.921], [3.024, 8.58, 20.276], [1.511, 3.309, 22.162], [4.006, 8.559, 23.924], [8.087, 1.612, 20.374], [6.129, 6.517, 19.382], [8.224, 9.162, 15.284], [0.045, 10.307, 23.55], [0.437, 4.64, 19.924], [4.264, 3.113, 19.793], [4.001, 1.565, 23.919], [7.053, 8.236, 16.627], [7.878, 1.56, 22.45], [2.972, 1.634, 20.362], [4.042, 6.808, 21.965], [2.052, 5.73, 16.558], [9.257, 8.561, 23.924], [3.442, 3.384, 17.916], [10.273, 5.281, 17.364], [3.998, 5.063, 23.925], [6.44, 5.058, 23.975], [4.036, 3.316, 21.964], [4.076, 7.084, 19.444], [5.295, 6.81, 23.55], [7.195, 8.451, 18.693], [2.63, 5.061, 22.448], [9.675, 3.002, 19.878], [10.161, 6.749, 20.066], [0.372, 7.158, 17.13], [6.761, 3.31, 22.161], [0.048, 6.81, 23.546], [7.437, 8.331, 13.73], [0.234, 8.567, 20.49], [8.068, 10.26, 18.422], [0.159, 1.323, 19.814], [9.287, 3.308, 21.967], [1.702, 4.73, 18.308], [3.342, 6.851, 15.524], [7.878, 5.06, 22.45], [3.948, 10.38, 19.81], [9.29, 10.308, 21.966], [1.191, 5.06, 23.972], [8.085, 8.61, 20.434], [9.654, 10.105, 19.892], [1.191, 1.559, 23.978], [6.447, 8.561, 23.976], [6.764, 10.309, 22.158], [5.29, 3.31, 23.548], [5.334, 8.961, 19.256], [1.442, 6.764, 18.873], [6.766, 6.811, 22.164], [5.298, 10.308, 23.548], [1.514, 10.31, 22.162], [4.041, 10.306, 21.967], [10.104, 3.082, 14.983], [9.291, 6.811, 21.964], [1.961, 7.25, 14.204], [2.633, 8.561, 22.45], [2.627, 1.56, 22.451], [2.365, 2.865, 15.084], [3.319, 5.086, 19.851], [1.517, 6.812, 22.156], [9.828, 8.038, 15.659], [0.041, 3.308, 23.55], [3.525, 0.675, 10.474], [7.882, 8.56, 22.451], [1.197, 8.558, 23.973], [5.284, 1.363, 19.255], [7.729, 0.54, 15.596], [10.022, 5.523, 14.572], [1.643, 9.967, 17.099], [7.231, 1.666, 18.612], [4.303, 7.096, 17.432], [5.342, 1.768, 15.714], [5.185, 7.155, 14.433], [2.121, 8.444, 16.468], [7.426, 3.193, 15.777], [8.654, 2.998, 18.206], [5.65, 2.37, 12.459], [2.907, 0.072, 18.027], [7.407, 5.372, 17.556], [6.099, 6.354, 16.388], [4.406, 1.15, 12.821], [0.334, 9.52, 18.019], [0.426, 2.986, 12.4], [8.775, 4.555, 16.152], [10.127, 4.416, 13.183], [7.368, 5.936, 14.884], [0.114, 7.408, 13.817], [0.891, 2.369, 15.818], [8.253, 5.12, 20.208], [0.915, 2.92, 17.394]]}, "structure_after_r2SCAN": {"cell_angstrom": [10.5, 10.5, 29.0], "elements": "Si O Si O O O O O O Si O O Si O O O Si O O O Si O O O Si O O O O O Si O Si Si Si Si Si Si O O O O O Si Si O O O Si O O Si O Si Si O O Si O Si O O O O Si O O O O O Si O O Hf O O O O O O O O Hf Hf O Hf O O Hf O O O O O O O O O Hf Hf Hf Hf Hf Hf Hf O Hf O O O O O Hf Hf Hf Hf O O O Hf O O O Hf O O O Hf O O O O O Hf Hf O O O O Hf O Hf O O O O V Sc O O O O O O V O O Sc O O O Sc V O Sc V O O", "tags": "001010011000010001111111000001010000111000110110110101100110010001101110211221221112112121212112221212111221111211212211222211222212122112121221111111111111111111111111", "positions_angstrom": [[4.132, 8.754, 5.724], [2.688, 8.373, 5.022], [0.777, 9.866, 12.28], [7.721, 10.191, 6.086], [2.06, 0.8, 15.733], [3.812, 10.216, 6.332], [1.936, 1.716, 5.843], [3.942, 3.328, 9.829], [5.542, 7.533, 10.393], [5.612, 3.394, 6.436], [0.353, 2.418, 7.932], [10.269, 0.332, 6.439], [8.254, 7.881, 8.26], [9.527, 2.684, 10.134], [8.756, 3.938, 7.695], [3.432, 5.638, 8.142], [9.342, 2.672, 8.526], [1.615, 2.287, 10.173], [3.208, 6.726, 11.646], [6.202, 2.662, 10.793], [4.092, 7.892, 10.906], [6.199, 5.093, 9.992], [8.931, 4.362, 12.918], [1.408, 6.328, 9.793], [0.407, 1.832, 6.394], [3.043, 1.366, 8.112], [9.001, 9.326, 8.242], [4.945, 4.82, 6.013], [0.233, 7.231, 5.344], [1.058, 8.304, 11.688], [9.237, 6.753, 5.782], [3.28, 8.105, 9.516], [8.638, 3.799, 6.068], [2.546, 6.866, 8.767], [3.883, 5.871, 6.588], [1.753, 7.31, 5.87], [1.598, 6.762, 11.338], [7.962, 5.368, 19.021], [4.246, 9.154, 11.868], [9.83, 2.774, 5.567], [2.514, 5.866, 5.692], [5.71, 3.415, 8.04], [0.712, 5.822, 12.297], [7.541, 1.983, 15.062], [7.04, 8.724, 5.866], [7.368, 1.892, 13.381], [10.403, 9.466, 13.562], [8.46, 1.379, 8.048], [5.528, 3.659, 9.641], [10.552, 0.459, 11.306], [4.424, 7.41, 6.612], [6.756, 6.517, 10.557], [5.634, 8.903, 5.062], [6.996, 7.362, 13.52], [0.276, 2.069, 11.026], [9.16, 6.843, 7.405], [8.917, 5.226, 5.355], [3.066, 1.966, 9.611], [7.965, 7.164, 9.677], [3.354, 1.25, 6.544], [6.888, 8.104, 7.388], [5.444, 5.368, 15.608], [7.098, 3.296, 5.771], [4.581, 2.198, 6.032], [8.854, 0.055, 7.198], [2.219, 0.053, 12.63], [5.355, 3.599, 13.368], [1.863, 7.658, 7.489], [7.123, 6.511, 12.118], [10.121, 7.678, 18.326], [3.697, 0.154, 11.972], [8.114, 7.74, 5.12], [10.293, 1.797, 23.833], [4.882, 3.545, 15.794], [7.076, 4.027, 19.232], [7.484, 1.795, 23.883], [10.294, 5.299, 23.83], [3.976, 8.81, 20.2], [2.554, 3.546, 22.071], [5.049, 8.796, 23.834], [9.074, 1.852, 20.284], [7.066, 6.737, 19.212], [8.77, 9.292, 15.014], [1.088, 10.544, 23.459], [1.408, 4.852, 19.885], [5.209, 3.349, 19.655], [5.044, 1.802, 23.829], [7.736, 8.498, 16.588], [8.921, 1.797, 22.36], [3.962, 1.87, 20.27], [5.085, 7.045, 21.874], [2.878, 5.797, 16.462], [10.299, 8.798, 23.833], [4.38, 3.637, 17.772], [11.136, 5.444, 17.431], [5.041, 5.3, 23.834], [7.483, 5.295, 23.884], [5.078, 3.553, 21.874], [5.017, 7.333, 19.342], [6.338, 7.046, 23.46], [8.146, 8.706, 18.592], [3.672, 5.297, 22.358], [10.647, 3.233, 19.799], [11.116, 6.997, 19.928], [1.156, 7.281, 16.933], [7.804, 3.546, 22.07], [1.09, 7.046, 23.455], [7.649, 8.862, 13.446], [1.203, 8.812, 20.338], [8.99, 10.512, 18.338], [1.142, 1.588, 19.769], [10.33, 3.545, 21.876], [2.648, 4.952, 18.253], [4.04, 7.069, 15.469], [8.92, 5.297, 22.359], [4.901, 10.598, 19.727], [10.333, 10.545, 21.876], [2.234, 5.297, 23.881], [9.067, 8.863, 20.34], [10.621, 10.352, 19.796], [2.233, 1.795, 23.887], [7.49, 8.798, 23.885], [7.807, 10.545, 22.067], [6.333, 3.547, 23.457], [6.271, 9.163, 19.174], [2.328, 6.988, 18.706], [7.809, 7.048, 22.073], [6.341, 10.545, 23.458], [2.557, 10.547, 22.071], [5.083, 10.543, 21.876], [10.82, 3.03, 14.98], [10.333, 7.048, 21.873], [2.315, 7.286, 14.403], [3.676, 8.798, 22.36], [3.67, 1.797, 22.36], [3.101, 3.226, 14.945], [4.266, 5.319, 19.78], [2.56, 7.048, 22.065], [10.326, 8.082, 15.647], [1.084, 3.545, 23.46], [3.678, 0.756, 10.484], [8.925, 8.797, 22.361], [2.24, 8.795, 23.882], [6.218, 1.579, 19.133], [8.422, 0.686, 15.453], [10.527, 5.456, 14.704], [2.538, 10.186, 17.033], [8.132, 1.844, 18.562], [5.092, 7.304, 17.332], [6.029, 1.942, 15.691], [5.49, 7.526, 14.126], [2.907, 8.626, 16.417], [8.139, 3.361, 15.591], [9.607, 3.14, 18.075], [5.935, 2.346, 12.53], [3.819, 0.225, 17.973], [8.296, 5.506, 17.424], [6.962, 6.578, 16.34], [4.735, 1.072, 12.818], [1.171, 9.895, 17.905], [0.536, 2.91, 12.379], [9.728, 4.339, 16.438], [10.441, 4.357, 13.312], [7.927, 6.616, 14.623], [0.522, 7.341, 13.875], [1.765, 2.536, 15.737], [9.213, 5.353, 20.076], [1.787, 3.108, 17.307]]}, "run_times": ["melt and quench of 2 cells with the learned potential PET-MAD, 64 runs (168 atoms): 1,994 to 5,073 s each on 4 vCPUs (AMD EPYC, Intel Xeon).", "r²SCAN relaxation, 128 runs (168 atoms): 128 to 999 s each on 16 vCPUs (AMD EPYC, Intel Xeon).", "HSE06 single point, 4 runs (168 atoms): 721 to 1,553 s each on 16 vCPUs (AMD EPYC, Intel Xeon)."]}